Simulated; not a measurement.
{"formula": "Mg2V2O7", "space_group": "C2/c", "property": "spin–orbit splittings at the band edges", "method": {"name": "r²SCAN with spin–orbit coupling", "program": "dft", "known_error": "In our tests on 11 semiconductors with no atom heavier than tellurium, r²SCAN's split-off energies were typically 5% under the measured ones (in Carrier and Wei, arXiv:cond-mat/0403409), while its gaps are usually too narrow, and its spin splittings have had only one test against measurement (Sakano et al., arXiv:1205.3005)."}, "notes": ["The bands, and so the gap, were made self-consistent with spin–orbit coupling, with no atom moved.", "The crystal has an inversion, which with time reversal keeps every level twofold, so no band's spins are split.", "Coordinates of k are in the reciprocal axes of the conventional cell.", "The remaining notes are on the crystal's structure and ground state.", "In our tests on thirteen oxides of pentavalent V, the gap in r²SCAN was from 13% narrower than the measured one to 30% wider, and more often wider."], "values": {"r²SCAN_gap_without_the_coupling_eV": 3.51, "r²SCAN_gap_with_the_coupling_eV": 3.51, "valence_top_at": "Γ", "conduction_bottom_at": "zone-boundary point k = (0.5, 0.5, 0)", "valence_spin_splitting_meV": 0, "valence_spin_splitting_coefficient_α_eV_Å": 0, "conduction_spin_splitting_meV": 0, "conduction_spin_splitting_coefficient_α_eV_Å": 0}, "structure": {"cell": {"a": 7.51, "b": 8.291, "c": 10.124, "beta": 111.64}, "sites": [["Mg", "8f", 0.1764, 0.0742, 0.4792], ["V", "8f", 0.2413, 0.2609, 0.7926], ["O", "4e", 0, 0.6781, 0.25], ["O", "8f", 0.1112, 0.094, 0.1042], ["O", "8f", 0.2203, 0.2638, 0.3628], ["O", "8f", 0.2221, 0.4105, 0.1177]], "relaxed_in": "r²SCAN", "starting_structure": "a guess, made by putting other elements into another crystal's structure, and relaxing or resizing it with learned potentials"}, "ground_state": {"method": "r²SCAN", "program": "dft", "energy_above_hull_meV_per_atom": 9, "magnetic_order": "none"}, "notes_on_the_results": {"notes": ["Without the coupling, neither edge is a threefold level that lies clear of the other bands, so no split-off energy is given.", "The remaining notes are on the crystal's structure and ground state.", "The crystal lies 9 meV per atom above another structure of this formula, a measured one (COD 9009746) in space group P2_1/c."]}, "run_times": {"this_property": ["r²SCAN+SOC single point with band energies (22 atoms, 30 k-points, with a search for the band edges over many further k-points): 18 s on 16 vCPUs (AMD EPYC)."]}}